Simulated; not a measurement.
{"formula": "Zr2RhGe", "space_group": "Pmc2_1", "property": "optical response and colour of a metal", "method": {"name": "r²SCAN", "program": "dft", "known_error": "In our tests on 21 metals, its reflectance near 633 nm missed the measured one by 4 percentage points in the median, but by 19 to 28 in copper, TiN and AuAl₂, and in an earlier test by 38 in VN."}, "notes": ["The spectrum is that of independent particles, without local fields or spin–orbit coupling. The free electrons' damping isn't calculated, but taken as 0.1 eV. The transitions between bands are smeared by 0.1 eV, and their lifetimes, which would smooth peaks and dips, are left out.", "A reflectance is a flat surface's at normal incidence, and the colour is that of its mirror reflection in daylight. They and ε are means over polarisations. The film is free-standing and has that mean ε, and the sunlight is AM1.5G. The sphere is far smaller than the wavelength, and a value for a range is a mean over photon energy.", "The lowest plasmon is taken as the first energy at which ε₁ rises through zero with an ε₂ under 2, or under 5 if that zero is sharp. The strongest peak of energy loss can lie far higher. Over 8 eV ε₁ often grazes zero, so the plasmon can be many eV wide, and another zero could have counted. Its energy hasn't been tested against measurement."], "structure": {"cell": {"a": 4.011, "b": 5.458, "c": 6.86}, "sites": [["Zr", "2a", 0, 0.1248, 0], ["Zr", "2b", 0.5, 0.3908, 0.3525], ["Rh", "2a", 0, 0.4007, 0.623], ["Ge", "2b", 0.5, 0.1038, 0.7184]], "relaxed_in": "r²SCAN", "starting_structure": "a calculated one from the Open Quantum Materials Database"}, "values": {"unscreened_plasma_energy_of_free_electrons_eV": 2.63, "least_unscreened_plasma_energy_over_polarisations_eV": 1.92, "polarisation_of_plasmon_and_onset": "along a", "lowest_plasmon_eV": 16.41, "interband_onset_eV": null, "reflectance_percent": {"450 nm": 51, "550 nm": 56, "633 nm": 57, "650 nm": 57}, "permittivity_at_633_nm": {"ε1": 1.4, "ε2": 25}, "interband_ε2": {"0.5 eV": 68, "0.75 eV": 43, "1 eV": 31, "1.25 eV": 37, "1.5 eV": 34, "2 eV": 25, "3 eV": 16, "5 eV": 11}, "colour_CIELAB": {"L*": 79, "a*": -1, "b*": 4, "C*": 4}, "sunlight_absorbed_by_an_opaque_piece_percent": 42, "daylight_through_a_10_nm_film_percent": 20, "width_of_hyperbolic_range_eV": 0.0, "absorption_of_a_small_sphere_in_water_um2_per_um3": {"400 to 700 nm": 13, "700 to 1350 nm": 4.0}, "mean_interband_ε2_from_800_to_2500_nm": 39}, "ground_state": {"method": "r²SCAN", "program": "dft", "energy_above_hull_meV_per_atom": 45, "magnetic_order": "none"}, "notes_on_the_results": {"notes": ["The free electrons' plasma energy is 2.63 eV (3.1 along a, 1.9 along b and 2.7 along c). The plasmon is given for light polarised along a, where the crystal conducts best. That polarisation's ε₁ first rises through zero at 0.91 eV, but with an ε₂ of 36 that is too damped to count as a plasmon. The lowest zero that is sharp, or has little loss, is the plasmon at 16.41 eV.", "For light polarised along a, the ε₂ of the transitions between bands is already over 1 at 0.3 eV, the lowest energy that is looked at, so no onset is given. A clear window, in which it stays under 1 just above the plasmon, is looked for only where the plasmon lies under 5 eV.", "At 633 nm, by axis, ε is 1.2 + 25i along a, 3.2 + 23i along b and −0.22 + 28i along c. Depending on the polarisation, it reflects 56% along a, 54% along b and 59% along c, a contrast of 5 points.", "The absorption of a small sphere of it in water has no strong, clear peak between 0.5 and 5 eV, but rises to 50 μm² per μm³ by 5 eV. The sphere's plasmon needs ε₁ near −3.5 and a small ε₂.", "From 2.41 eV to 3.89 eV, ε₁ is negative for one polarisation and positive for another, and that is the widest of several such stretches. But to count as hyperbolic it has to be larger in size than ε₂ in both, and no such range is 0.05 eV wide. Within that stretch it comes nearest at 2.88 eV, where ε is 1.5 + 17i along a, 1.2 + 15i along b and −2.1 + 14i along c."]}, "run_times": {"this_property": ["r²SCAN single point with independent-particle optics (8 atoms, 400 k-points, 200-point k-mesh for the optics, 132 bands, k·p interpolation between the k-points): 1.7 min on 4 vCPUs (AMD EPYC)."]}}